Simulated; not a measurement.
{"formula": "Hg11Ga4As4Br16", "space_group": "C2/m", "property": "band gap", "method": {"name": "HSE06, without phonons or spin–orbit coupling, but for the values that name the coupling", "program": "dft", "known_error": "In our tests on 150 semiconductors to which it gave 1 to 4 eV, HSE06 missed the measured gap by 0.3 eV on average, and was up to about 1 eV too narrow in ionic ones."}, "notes": ["The change that spin–orbit coupling makes to the gap is from HSE06 made self-consistent with it.", "In our tests on 16 gaps under 4 eV, HSE06 with the coupling was 0.2 eV narrower than measured on average, and it can be 1 eV narrower in an ionic crystal.", "Coordinates of k are in the reciprocal axes of the conventional cell."], "caution": "The crystal's structure or ground state is in some doubt; see the notes after the results.", "values": {"band_gap_eV": 1.99, "gap_type": "indirect", "valence_top_at": "zone-boundary point k = (0.5, 0.5, 0)", "conduction_bottom_at": "zone-boundary point k = (0, 0, 0.5)", "least_direct_gap_eV": 2.25, "least_direct_gap_at": "zone-boundary point k = (0, 0, 0.5)", "band_gap_with_spin_orbit_eV": 2.07, "least_direct_gap_with_spin_orbit_eV": 2.32}, "structure": {"cell": {"a": 13.184, "b": 7.575, "c": 22.794, "beta": 101.31}, "sites": [["Hg", "2a", 0, 0, 0], ["Hg", "4i", 0.008, 0, 0.1153], ["Hg", "4i", 0.1943, 0, 0.286], ["Hg", "4i", 0.4592, 0, 0.4436], ["Hg", "8j", 0.0553, 0.2518, 0.7218], ["Ga", "4i", 0.2625, 0, 0.6126], ["Ga", "4i", 0.3147, 0, 0.111], ["As", "4i", 0.0141, 0, 0.2291], ["As", "4i", 0.3813, 0, 0.3324], ["Br", "4i", 0.0845, 0, 0.5779], ["Br", "4i", 0.2959, 0, 0.7177], ["Br", "4i", 0.2804, 0, 0.0081], ["Br", "4i", 0.5069, 0, 0.8496], ["Br", "8j", 0.161, 0.2455, 0.4173], ["Br", "8j", 0.2554, 0.2531, 0.8485]], "relaxed_in": "r²SCAN+rVV10", "starting_structure": "a measured one from the Crystallography Open Database"}, "ground_state": {"method": "r²SCAN+rVV10", "program": "dft", "energy_above_hull_meV_per_atom": 0, "band_gap_eV": 1.57, "band_gap_with_spin_orbit_eV": 1.64, "magnetic_order": "none"}, "notes_on_the_results": {"notes": ["The remaining notes are on the crystal's structure and ground state.", "The crystal's relaxation moved far from the starting structure."]}, "run_times": {"this_property": ["HSE06 single point with band energies, 2 runs (35 atoms, 9 k-points): 41 s (bands at 2 k-points) and 55 s (bands at 5 k-points) on 32 vCPUs (AMD EPYC).", "HSE06+SOC single point with band energies (35 atoms, 9 k-points, bands at 2 k-points): 4.7 min on 32 vCPUs (AMD EPYC).", "Together these used 3.3 vCPU-hours."]}}